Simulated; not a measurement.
{"formula": "CaPt2", "space_group": "Fd-3m", "property": "electron–phonon coupling and superconductivity", "method": {"name": "Harmonic phonons and their coupling to the electrons by linear response in r²SCAN, without spin–orbit coupling, and then the isotropic Eliashberg equations, with an assumed μ* of 0.13, the conventional value (arXiv:cond-mat/9604124), which we take at the phonons' root mean square energy", "program": "dft", "known_error": "In our tests on 39 superconductors it gave 0.3 to 5.5 times the measured transition temperature, and typically 1.3 times, on 20 its λ was typically 1.5 times the value inferred from experiment, and a few metals that hardly superconduct, or don't, got transitions of up to 12 K."}, "notes": ["The mesh of phonons stands for a supercell 13 Å wide. The electrons' smearing of 0.4 eV, with which the phonons were calculated, can hide a weak charge-density wave. For the sums over the Fermi surface, the phonons and their coupling were interpolated onto a much denser mesh.", "Spin–orbit coupling is left out, which may matter with Pt.", "Our own script gets the gap at 0 K, which is Δ and not 2Δ, from the isotropic transition by Mitrović's fit, the coherence length from that gap, and the penetration depth from λ and the plasma energy, as means over directions for a crystal without defects."], "caution": "Some of these results are doubtful; see the notes after them.", "values": {"electron_phonon_coupling_lambda": 0.5, "lambda_by_the_element_that_moves": {"Ca": 0.05, "Pt": 0.45}, "three_lowest_branches_share_of_lambda_percent": 23, "most_strongly_coupled_share_of_the_zone_that_gives_half_of_lambda_percent": 41, "superconducting_temperature_K": 0.82, "superconducting_temperature_at_other_mu_star_K": {"0.10": 1.4, "0.16": 0.41}, "superconducting_temperature_anisotropic_K": 0.92, "superconducting_temperature_by_mcmillans_formula_K": 0.9, "superconducting_temperature_by_allen_and_dynes_formula_K": 0.92, "superconducting_gap_meV": 0.12, "london_penetration_depth_nm": 49, "coherence_length_nm": 550, "sommerfeld_coefficient_with_phonon_enhancement_mJ_per_K2_per_mol_of_formula_units": 7.7, "states_of_both_spins_at_fermi_level_per_eV_per_atom": 0.72, "plasma_energy_eV": 4.9, "root_mean_square_fermi_speed_1e6_m_per_s": 0.49, "coupling_weighted_logarithmic_mean_phonon_energy_meV": 11, "coupling_weighted_root_mean_square_phonon_energy_meV": 13, "lambda_times_mean_square_phonon_energy_meV2": 79, "phonon_energy_below_which_half_of_lambda_lies_meV": 9.9, "highest_phonon_energy_meV": 28}, "structure": {"origin_choice": 2, "cell": {"a": 7.652}, "sites": [["Ca", "8a", 0.125, 0.125, 0.125], ["Pt", "16d", 0.5, 0.5, 0.5]], "relaxed_in": "r²SCAN", "starting_structure": "a calculated one from the Materials Project"}, "ground_state": {"method": "r²SCAN", "program": "dft", "energy_above_hull_meV_per_atom": 0, "magnetic_order": "none"}, "notes_on_the_results": {"notes": ["The density of states is averaged over much less than 0.1 eV, and a mean over that range differs from it.", "The anisotropic transition temperature is from equations that let the gap vary over the Fermi surface, and follow the density of states away from the Fermi level. At a quarter of that temperature, the middle 90% of the states at the Fermi level have gaps of 0.114 to 0.158 meV, a spread of 32% of their mean. With a transition under 1 K, that spread is unsure, and isn't among the values.", "With an eighth of the points on the mesh for the Fermi surface, λ comes out within 1%, and the transition within 0.1 K. The full mesh's density of states is within 3% of the converged one. The phonons' own mesh wasn't refined. At q = (0.5, 0.5, 0.5) in the reciprocal axes of the cell that is given, where a distortion would double the primitive cell, the phonons are merely interpolated, so an instability there could be missed."]}, "run_times": {"this_property": ["r²SCAN single point, 2 runs (6 atoms): 5 s (5×5×5 k-mesh) and 11 s (9×9×9 k-mesh) on 4 vCPUs (Intel Xeon).", "r²SCAN relaxation (6 atoms, 7×7×7 k-mesh, 2 steps): 8 s on 4 vCPUs (Intel Xeon).", "r²SCAN DFPT electron–phonon coupling with its ground state, Boltzmann resistivity and Eliashberg equations (6 atoms, 432 k-points, 16-point q-mesh, 8,192-point fine k- and q-mesh): 14 min on 16 vCPUs (AMD EPYC).", "Together these used 3.8 vCPU-hours."]}}